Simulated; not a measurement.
{"formula": "Ti2MnNiPt2Al2", "space_group": "P-4m2", "property": "relaxed structure and formation energy", "method": {"name": "r²SCAN", "program": "dft", "known_error": "On alloys and other crystals with few anions or none in our tests, it missed measured formation enthalpies by 0.05 eV per atom and volumes by 1.5% on average. Its competing phases and elements may have used one too. Put on one zero, their energies agreed within 0.13 meV per atom in nine of ten, but about one magnetic run in fifty ended in another state."}, "notes": ["A learned potential took the relaxation's first steps, and DFT finished it. No distortion of lower symmetry was looked for, except any that an order of spins or orbitals brings, so the crystal may be unstable against one.", "The values with spin–orbit coupling rest on a further run, with no atom moved. All the others leave it out.", "The hull is built from a list of measured and predicted phases of these elements, in the same method. Most of those were relaxed by a learned potential and then loosely by DFT, which in a few left the potential's cell as it was.", "In our tests the cohesive energies of 22 transition metals missed by 0.4 eV per atom on average, and a compound carries its elements' errors in proportion.", "The states at the Fermi level are averaged over about 0.1 eV.", "A label such as Pt1 counts that element's sites, in the structure's order.", "Our list of phases has no other structure of this formula, so none was compared."], "structure": {"cell": {"a": 4.26, "c": 6.059}, "sites": [["Ti", "2g", 0, 0.5, 0.2499], ["Mn", "1a", 0, 0, 0], ["Ni", "1c", 0.5, 0.5, 0.5], ["Pt", "1b", 0.5, 0.5, 0], ["Pt", "1d", 0, 0, 0.5], ["Al", "2g", 0, 0.5, 0.7476]], "relaxed_in": "r²SCAN", "before_relaxation": {"source": "a calculated one from the Open Quantum Materials Database", "space_group": "P-4m2", "cell": {"a": 4.288, "c": 6.068}, "sites": [["Ti", "2g", 0, 0.5, 0.2498], ["Mn", "1a", 0, 0, 0], ["Ni", "1c", 0.5, 0.5, 0.5], ["Pt", "1b", 0.5, 0.5, 0], ["Pt", "1d", 0, 0, 0.5], ["Al", "2g", 0, 0.5, 0.7496]]}}, "values": {"formation_energy_eV_per_atom": -0.784, "energy_above_hull_meV_per_atom": 41, "cohesive_energy_eV_per_atom": 5.26, "band_gap_eV": 0.0, "states_at_fermi_level_per_eV_per_atom": 0.41, "unenhanced_sommerfeld_coefficient_mJ_per_K2_per_mol_of_atoms": 0.96, "density_g_per_cm3": 9.87, "volume_Å3_per_atom": 13.75, "magnetic_order": "none", "list_of_orders": [{"order": "no moments", "energy_meV_per_magnetic_atom": 0}, {"order": "parallel spins on Mn with Ni opposed (2.5 μB on Mn)", "energy_meV_per_magnetic_atom": 176}], "formation_energy_with_spin_orbit_eV_per_atom": -0.781, "band_gap_with_spin_orbit_eV": 0.0, "states_at_fermi_level_with_spin_orbit_per_eV_per_atom": 0.41, "dimensions_of_bonding": 3, "is_polar": false, "nearest_neighbours_Å": {"Ni–Al": 2.61, "Pt–Al": 2.61, "Ti–Mn": 2.61, "Ti–Pt": 2.61}, "neighbours": {"Ti": "2 Mn at 2.61 Å, 4 Pt at 2.61 Å, 2 Ni at 2.61 Å and 6 Al (4 at 3.01, 1 at 3.02 and 1 at 3.04 Å)", "Mn": "4 Ti at 2.61 Å, 4 Al at 2.62 Å and 6 Pt (4 at 3.01 and 2 at 3.03 Å)", "Ni": "4 Al at 2.61 Å, 4 Ti at 2.61 Å and 6 Pt (4 at 3.01 and 2 at 3.03 Å)", "Pt1": "4 Ti at 2.61 Å, 4 Al at 2.62 Å, 4 Mn at 3.01 Å and 2 Ni at 3.03 Å", "Pt2": "4 Al at 2.61 Å, 4 Ti at 2.61 Å, 4 Ni at 3.01 Å and 2 Mn at 3.03 Å", "Al": "2 Ni at 2.61 Å, 4 Pt (2 at 2.61 and 2 at 2.62 Å), 2 Mn at 2.62 Å and 6 Ti (4 at 3.01, 1 at 3.02 and 1 at 3.04 Å)"}, "lowest_mixture_of_other_formulas": [{"formula": "TiPtAl", "space_group": "P-62c", "share_of_atoms": 0.562, "formation_energy_eV_per_atom": -0.994, "structure_is_by_analogy": true}, {"formula": "Ni2TiAl", "space_group": "Fm-3m", "share_of_atoms": 0.25, "formation_energy_eV_per_atom": -0.636, "structure_is_from": "the Materials Project"}, {"formula": "Mn3Pt", "space_group": "I4/mmm", "share_of_atoms": 0.125, "formation_energy_eV_per_atom": -0.479, "structure_is_by_analogy": true}, {"formula": "MnPt", "space_group": "P4/mmm", "share_of_atoms": 0.062, "formation_energy_eV_per_atom": -0.76, "structure_is_by_analogy": true}], "energy_above_that_mixture_meV_per_atom": 41}, "notes_on_the_results": {"notes": ["The formation energy is relative to ω-Ti (lower in r²SCAN than its usual form), antiferromagnetic δ-Mn (lower in r²SCAN than its usual form), ferromagnetic fcc Ni, fcc Pt and fcc Al.", "This is the lowest state found from six collinear starts. The list's distances and energies, per Mn, are from rougher runs with fewer k-points, on the structure relaxed from parallel spins. With the two compared states relaxed and with the full k-points, this state lies 115 meV per Mn below parallel spins. Of the final runs with clear moments, the lowest is antiferromagnetic, with moments of up to 3.3 μB, and lies 69 meV per Mn above the ground state."]}, "run_times": {"relaxation_and_ground_state": ["The learned potential PET-OMat, first guess at the structure, which DFT may not use (8 atoms): 9 s on 4 vCPUs (AMD EPYC).", "r²SCAN single point, 13 runs: from 11 s (8 atoms, 392 k-points, light settings) to 57 s (8 atoms, 768 k-points, spin-polarised) on 4 vCPUs (AMD EPYC), summing to 6.5 min.", "r²SCAN single point, 10 runs (16 atoms, spin-polarised): from 12 s (200 k-points, light settings) to 31 s (256 k-points, light settings) on 16 vCPUs (AMD EPYC), summing to 3.9 min.", "r²SCAN relaxation (8 atoms, 360 k-points, 5 steps): 25 s on 4 vCPUs (AMD EPYC).", "r²SCAN relaxation, 3 runs (spin-polarised): from 18 s (8 atoms, 294 k-points, 6 steps) to 39 s (16 atoms, 147 k-points, 8 steps) on 16 vCPUs (AMD EPYC), summing to 91 s.", "r²SCAN single point, 4 runs (8 atoms, spin-polarised, light settings): from 52 s (392 k-points) to 78 s (512 k-points) on 4 vCPUs (AMD EPYC), summing to 4.4 min.", "r²SCAN single point with band energies (8 atoms, 392 k-points, bands at 193 k-points): 27 s on 4 vCPUs (AMD EPYC).", "r²SCAN single point with density of states (8 atoms, 245 k-points, 1,960-point k-mesh for the density of states): 20 s on 4 vCPUs (AMD EPYC).", "r²SCAN+SOC single point with density of states (8 atoms, 245 k-points, 1,960-point k-mesh for the density of states): 36 s on 16 vCPUs (AMD EPYC).", "Together these used 2.4 vCPU-hours."]}}